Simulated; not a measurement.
{"formula": "ScRhAuZn", "space_group": "F-43m", "property": "relaxed structure and formation energy", "method": {"name": "r²SCAN", "program": "our DFT code", "known_error": "On alloys and other crystals with few anions or none in our tests, it missed measured formation enthalpies by 0.05 eV per atom and volumes by 1.5% on average. Its competing phases and elements may have used any of our builds. Put on one zero, their energies agreed within 0.13 meV per atom in nine of ten, but about one magnetic run in fifty ended in another state."}, "notes": ["A learned potential took the relaxation's first steps, and DFT finished it. No distortion of lower symmetry was looked for, except any that an order of spins or orbitals brings, so the crystal may be unstable against one.", "The values with spin–orbit coupling rest on a further run, with no atom moved. All the others leave it out. In our tests on six compounds, our DFT code and VASP differed by 0.01 eV per atom on average in the coupling's effect on the formation energy.", "The hull is built from a list of measured and predicted phases of these elements, in the same method. Most of those were relaxed by a learned potential and then loosely by DFT, which in a few left the potential's cell as it was.", "In our tests the cohesive energies of 22 transition metals missed by 0.4 eV per atom on average, and a compound carries its elements' errors in proportion.", "The states at the Fermi level are averaged over about 0.1 eV.", "The formation energy is relative to hcp Sc (ferromagnetic in r²SCAN, unlike the real metal; the moments lower that metal by about 40 meV per Sc atom), fcc Rh, fcc Au and hcp Zn.", "Our list of phases has no other structure of this formula, so none was compared."], "values": {"formation_energy_eV_per_atom": -0.661, "energy_above_hull_meV_per_atom": 116, "cohesive_energy_eV_per_atom": 4.25, "band_gap_eV": 0.0, "states_at_fermi_level_per_eV_per_atom": 0.55, "unenhanced_sommerfeld_coefficient_mJ_per_K2_per_mol_of_atoms": 1.3, "density_g_per_cm3": 10.64, "volume_Å3_per_atom": 16.01, "magnetic_order": "none", "formation_energy_with_spin_orbit_eV_per_atom": -0.673, "band_gap_with_spin_orbit_eV": 0.0, "states_at_fermi_level_with_spin_orbit_per_eV_per_atom": 0.57, "dimensions_of_bonding": 3, "is_polar": false, "nearest_neighbours_Å": {"Rh–Zn": 2.75, "Sc–Au": 2.75, "Sc–Rh": 2.75}, "neighbours": {"Sc": "4 Rh at 2.75 Å, 4 Au at 2.75 Å and 6 Zn at 3.18 Å", "Rh": "4 Sc at 2.75 Å, 4 Zn at 2.75 Å and 6 Au at 3.18 Å", "Au": "4 Sc at 2.75 Å, 4 Zn at 2.75 Å and 6 Rh at 3.18 Å", "Zn": "4 Rh at 2.75 Å, 4 Au at 2.75 Å and 6 Sc at 3.18 Å"}, "lowest_mixture_of_other_formulas": [{"formula": "ScAu2", "space_group": "I4/mmm", "share_of_atoms": 0.375, "formation_energy_eV_per_atom": -0.874, "structure_is_from": "the Materials Project"}, {"formula": "Sc2Rh3Zn", "space_group": "P-3m1", "share_of_atoms": 0.355, "formation_energy_eV_per_atom": -0.936, "structure_is_from": "Alexandria"}, {"formula": "Rh2Zn5", "space_group": "Pbam", "share_of_atoms": 0.23, "formation_energy_eV_per_atom": -0.411, "structure_is_by_analogy": true}, {"formula": "ScRhZn4", "space_group": "F-43m", "share_of_atoms": 0.04, "formation_energy_eV_per_atom": -0.537, "structure_is_from": "Alexandria"}], "energy_above_that_mixture_meV_per_atom": 116}, "structure": {"cell": {"a": 6.351}, "sites": [["Sc", "4a", 0, 0, 0], ["Rh", "4c", 0.25, 0.25, 0.25], ["Au", "4d", 0.75, 0.75, 0.75], ["Zn", "4b", 0.5, 0.5, 0.5]], "relaxed_in": "r²SCAN", "before_relaxation": {"source": "a calculated one from the Alexandria database", "space_group": "F-43m", "cell": {"a": 6.413}, "sites": [["Sc", "4a", 0, 0, 0], ["Rh", "4c", 0.25, 0.25, 0.25], ["Au", "4d", 0.75, 0.75, 0.75], ["Zn", "4b", 0.5, 0.5, 0.5]]}}, "notes_on_the_results": {"notes": ["No lower state came from starting with parallel or opposed spins."]}, "run_times": {"relaxation_and_ground_state": ["The learned potential PET-MAD, first guess at the structure, which DFT may not use (4 atoms): 11 s on 4 vCPUs (Intel Xeon).", "Our DFT code, r²SCAN single point, 11 runs: from 5 s (4 atoms, 5×5×5 k-mesh, spin-polarised) to 31 s (8 atoms, 256 k-points, spin-polarised, light settings) on 4 vCPUs (Intel Xeon), summing to 2.7 min.", "Our DFT code, r²SCAN relaxation, 2 runs (4 atoms, 4 steps): 12 s (9×9×9 k-mesh) and 26 s (15×15×15 k-mesh) on 4 vCPUs (Intel Xeon).", "Our DFT code, r²SCAN single point with band energies (4 atoms, 9×9×9 k-mesh, bands at 132 k-points): 13 s on 4 vCPUs (Intel Xeon).", "Our DFT code, r²SCAN single point with density of states (4 atoms, 13×13×13 k-mesh): 16 s on 4 vCPUs (Intel Xeon).", "Our DFT code, r²SCAN+SOC single point with density of states (4 atoms, 13×13×13 k-mesh): 11 s on 16 vCPUs (Intel Xeon).", "Together these used 19 vCPU-minutes."]}}